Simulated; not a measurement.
{"formula": "MoCu4", "space_group": "I4/mmm", "property": "orbital make-up of the electronic states", "method": {"name": "r²SCAN, with Löwdin's projections of the states", "program": "our DFT code", "known_error": "In our tests on 61 crystals, our DFT code and VASP agreed within 0.05 eV on a centre and 1 point on a share nine times in ten, but another choice of orbitals often changes a share by 10 to 60% of itself, and typically moves a centre by 0.1 eV, or by 0.3 for an early metal's d and 0.7 for a metal's p."}, "notes": ["Our DFT code projects the states on free atoms' orbitals, made orthogonal by Löwdin's method, and our own script averages over energy, so counts and shares are approximate.", "A shell's centre is the mean energy of the middle 80% of its filled states, over all its element's atoms, and its marks are the means around their 10% and 90% points. Its count includes its share of the bonds, so a formally empty shell has one too.", "Energies are from the Fermi level, and states are counted down to −12 eV, or −17 for Mo 4d. A shell may have gaps between its marks, so its centre is a mean and needn't be a level. Weight in a distant band can pull a mark far out, and the centre too.", "Densities of states are of both spins, and are converged to about 5%, except beside narrow peaks and in dips. Those at the Fermi level are averaged over about 0.1 eV, so beside a steep edge they take in its tail.", "The rest of the states lies in shells that aren't named, such as most elements' outer s, or in no orbital, as between the atoms. Most metals' empty p shells aren't projected on, so their neighbours' counts and shares take in part of that weight."], "structure": {"cell": {"a": 2.562, "c": 18.747}, "sites": [["Mo", "2a", 0, 0, 0], ["Cu", "4e", 0, 0, 0.2034], ["Cu", "4e", 0, 0, 0.3909]], "relaxed_in": "r²SCAN", "starting_structure": "a calculated one from the Alexandria database"}, "values": {"filled_shells": {"Mo 4d": {"electrons_per_atom": 5.4, "centre_eV": -2.78, "lower_mark_eV": -5.2, "upper_mark_eV": -0.6}, "Cu 3d": {"electrons_per_atom": 9.8, "centre_eV": -3.12, "lower_mark_eV": -4.6, "upper_mark_eV": -1.8}}, "states_at_the_fermi_level_per_eV_per_atom": 0.38, "mean_states_per_eV_per_atom_in_ranges_from_the_fermi_level": {"−1.5 to 0 eV": 0.54, "−0.3 to 0 eV": 0.36, "0 to 0.3 eV": 0.45, "0 to 1.5 eV": 0.4}, "shares_at_the_fermi_level_percent": {"Mo 4d": 44, "Cu 3d": 23, "the rest": 32}, "states_at_the_fermi_level_per_eV_per_atom_of_its_element": {"Mo 4d": 0.85, "Cu 3d": 0.11}}, "ground_state": {"method": "r²SCAN", "program": "our DFT code", "energy_above_hull_meV_per_atom": 106, "magnetic_order": "none"}, "notes_on_the_results": {"notes": ["Within 1.5 eV of the Fermi level the density of states, per eV and atom and averaged over about 0.1 eV, is highest (0.79) at the lower end of that range. Within 1.5 eV of the Fermi level it is lowest (0.28) at +0.65 eV."]}, "run_times": {"this_property": ["Our DFT code, r²SCAN single point with density of states (5 atoms, 14×14×14 k-mesh, 26×26×26 k-mesh for the density of states): 19 s on 16 vCPUs (AMD EPYC)."]}}